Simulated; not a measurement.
{"formula": "C10H5BrO3", "space_group": "P-1", "property": "band gap", "method": {"name": "HSE06, without phonons or spin–orbit coupling, but for the values that name the coupling", "program": "dft", "known_error": ""}, "notes": ["HSE06's band edges were sought on its k-mesh, at points where the ground state's bands lie at or near their edges, and where its own levels pointed to a narrower gap. So a place that symmetry doesn't fix is usually taken from those bands, and is only rough.", "Coordinates of k are in the reciprocal axes of the conventional cell."], "structure": {"cell": {"a": 6.511, "b": 6.762, "c": 10.261, "alpha": 71.81, "beta": 85.69, "gamma": 71.64}, "sites": [["C", "2i", 0.0297, 0.1875, 0.3378], ["C", "2i", 0.0412, 0.3054, 0.6866], ["C", "2i", 0.0651, 0.2691, 0.8342], ["C", "2i", 0.0747, 0.7416, 0.9358], ["C", "2i", 0.1234, 0.7118, 0.0796], ["C", "2i", 0.1395, 0.2013, 0.1088], ["C", "2i", 0.1857, 0.7534, 0.7059], ["C", "2i", 0.1936, 0.1625, 0.2448], ["C", "2i", 0.2393, 0.7191, 0.8405], ["C", "2i", 0.266, 0.2203, 0.8885], ["H", "2i", 0.0699, 0.1659, 0.4429], ["H", "2i", 0.1277, 0.6384, 0.3523], ["H", "2i", 0.3613, 0.1163, 0.277], ["H", "2i", 0.4056, 0.6707, 0.8759], ["H", "2i", 0.4107, 0.21, 0.8282], ["O", "2i", 0.1936, 0.2768, 0.6106], ["O", "2i", 0.3079, 0.6766, 0.1212], ["O", "2i", 0.3078, 0.1833, 0.0199], ["Br", "2i", 0.4062, 0.7187, 0.5767]], "relaxed_in": "r²SCAN+rVV10", "starting_structure": "a measured one from the Crystallography Open Database"}, "values": {"band_gap_eV": 3.51, "gap_type": "indirect", "valence_top_at": "Γ", "conduction_bottom_at": "near k = (0.28, 0.33, 0)", "least_direct_gap_eV": 3.57, "least_direct_gap_at": "Γ", "band_gap_with_spin_orbit_eV": 3.5}, "ground_state": {"method": "r²SCAN+rVV10", "program": "dft", "energy_above_hull_meV_per_atom": 308, "band_gap_eV": 2.66, "magnetic_order": "none"}, "notes_on_the_results": {"notes": ["The gap with spin–orbit coupling is HSE06's, less the 0.01 eV that the coupling takes from the gap in r²SCAN on this structure."]}, "run_times": {"this_property": ["HSE06 single point with band energies (38 atoms, 24 k-points, bands at 6 k-points): 42 s on 16 vCPUs (Intel Xeon).", "r²SCAN single point, 2 runs (38 atoms): 6 s (24 k-points) and 23 s (120 k-points) on 16 vCPUs (Intel Xeon).", "r²SCAN single point with band energies, 2 runs (38 atoms, 24 k-points): 14 s (bands at 45 k-points) and 35 s (bands at 104 k-points) on 16 vCPUs (Intel Xeon).", "r²SCAN+SOC single point with band energies (38 atoms, 24 k-points, with a search for the band edges over many further k-points): 30 s on 16 vCPUs (Intel Xeon).", "Together these used 40 vCPU-minutes.", "Of these, the runs added for a study of the band edges with spin–orbit coupling (methods run: r²SCAN, r²SCAN+SOC) used 29 vCPU-minutes.", "A calculation may also rest on runs that weren't added for it."]}}